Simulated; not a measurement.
{"formula": "SrVO(PO4)", "space_group": "C2/c", "property": "dielectric response", "method": {"name": "r²SCAN+U (U = 1 eV on V) finite displacements for the vibrations and the Born charges, by forces and Berry phases, and HSE06 perturbation theory for the electronic permittivity, at 0 K, in its magnetic order", "program": "dft", "known_error": "In our tests of this method on magnetic insulators in which HSE06 gave a value, most of them with a U, the electronic permittivity was typically 5% from the measured one (12 crystals, whose mean errors reached 10%), and the static one typically 7% (15, many measured at room temperature, whose mean errors reached 21%)."}, "notes": ["Perturbation theory here doesn't take r²SCAN with spin, so the electronic permittivity is HSE06's, on the same structure.", "The indices and the reflectance, at normal incidence, hold well below the gap and above the vibrations, and the polarisability is by Clausius and Mossotti's relation. A single permittivity is a mean over directions, and the single index and the reflectance follow from the mean electronic permittivity. The principal indices are listed lowest first, and the birefringence is their spread.", "Tensors have x along a and y in the plane of a and b, and a Born tensor is that of the atom at its site's listed position, with a row for each direction of the field. An element's sites are numbered in the structure's order.", "The listed frequencies are harmonic, at Γ and transverse, with each degenerate set given once. Stability away from Γ wasn't calculated.", "The remaining notes are on the crystal's structure and ground state.", "In our tests on oxides, the gap in r²SCAN with a U missed measured ones by 0.5 eV on average, and was about as often too wide as too narrow.", "r²SCAN+U can choose the wrong magnetic order, or give one to a crystal that really has none."], "caution": "Some of these results are doubtful; see the notes after them.", "values": {"static_permittivity": 14.0, "electronic_permittivity": 3.73, "ionic_permittivity": 10.3, "refractive_index": 1.93, "principal_refractive_indices": [1.739, 1.789, 2.226], "birefringence": 0.487, "reflectance_below_the_gap": 0.101, "electronic_polarisability_Å3_per_formula_unit": 11.1, "static_permittivity_tensor": [[8.84, 0, -2.3], [0, 10.4, 0], [-2.3, 0, 22.9]], "electronic_permittivity_tensor": [[3.28, 0, -0.66], [0, 3.2, 0], [-0.66, 0, 4.7]], "born_charges_e": [{"site": "Sr", "mean": 2.58, "tensor": [[2.56, 0, 0.04], [0, 2.87, 0], [-0.05, 0, 2.31]]}, {"site": "V", "mean": 3.99, "tensor": [[2.18, 0.08, -1.68], [0.33, 3.13, 0.41], [1.51, 1.1, 6.68]]}, {"site": "P", "mean": 3.69, "tensor": [[3.45, 0, 0.39], [0, 3.94, 0], [-0.15, 0, 3.67]]}, {"site": "O1", "mean": -2.79, "tensor": [[-0.73, 0, 2.0], [0, -1.94, 0], [-0.95, 0, -5.69]]}, {"site": "O2", "mean": -1.85, "tensor": [[-1.76, 0.44, 0.26], [0.45, -2.09, -0.59], [0.3, -0.57, -1.69]]}, {"site": "O3", "mean": -1.89, "tensor": [[-1.96, -0.54, -0.64], [-0.49, -1.91, -0.41], [-0.48, -0.51, -1.8]]}], "infrared_active_frequencies_cm-1": [90, 155, 164, 196, 214, 243, 248, 252, 270, 287, 298, 300, 333, 425, 465, 523, 544, 573, 582, 651, 937, 977, 991, 998], "permittivity_that_each_adds": [2.14, 0.29, 0.15, 1.02, 0.16, 0.03, 1.0, 1.15, 0.24, 1.77, 0.39, 0.01, 0.27, 0.03, 0.0, 0.02, 0.1, 0.05, 0.1, 0.88, 0.01, 0.18, 0.15, 0.19], "other_optical_frequencies_cm-1": [67, 122, 145, 159, 223, 237, 261, 281, 295, 317, 392, 427, 462, 571, 586, 586, 633, 944, 997, 1012, 1070], "highest_polar_longitudinal_frequency_cm-1": 1099}, "structure": {"cell": {"a": 6.713, "b": 8.987, "c": 7.021, "beta": 112.97}, "sites": [["Sr", "4e", 0, 0.3315, 0.25], ["V", "4a", 0, 0, 0], ["P", "4e", 0, 0.6834, 0.25], ["O", "4e", 0, 0.0635, 0.25], ["O", "8f", 0.0988, 0.2186, 0.6275], ["O", "8f", 0.1723, 0.4187, 0.9063]], "relaxed_in": "r²SCAN+U (U = 1 eV on V)", "starting_structure": "a calculated one from the Alexandria database"}, "ground_state": {"method": "r²SCAN+U", "program": "dft", "energy_above_hull_meV_per_atom": 31, "magnetic_order": "ferromagnetic", "kind_of_order_is_decided_in_this_method": false}, "notes_on_the_results": {"notes": ["Of the 10.3 that the ions add to the mean permittivity, 2.14 comes from the vibration at 90 cm⁻¹ (kinetic energy 60% Sr, 20% V and 18% O), 1.77 from that at 287 cm⁻¹ (55% O and 42% V) and 1.15 from that at 252 cm⁻¹ (47% O, 40% V and 11% P). The polar vibrations' mean frequency, weighted by what each adds and taken over inverse squares, is 165 cm⁻¹.", "The lowest optical vibration's kinetic energy is 88% Sr, and the highest one's 59% O and 41% P.", "Where the gap without exact exchange is narrow or closed, as it is here, HSE06's electronic permittivity can be far off.", "The structure's symmetry forbids piezoelectricity.", "For comparison, the crystal was relaxed again and calculated wholly in PBEsol, with a U of 2.4 eV on V. Its volume there is 0.8% smaller. Its gap on the k-mesh is then 0.81 eV. That gives a mean electronic permittivity of 6.94 and no firm static one, with the lowest vibration at 247i cm⁻¹. That relaxation, and any run in PBEsol with phonons or Berry phases, count in this record's times, but not in its values.", "The remaining notes are on the crystal's structure and ground state.", "The magnetic order is undecided, since the lowest states are too close to rank with confidence."]}, "run_times": {"this_property": ["r²SCAN+U finite-difference Γ-point phonons with their ground state (16 atoms, 245 k-points, spin-polarised): 42 min on 16 vCPUs (Intel Xeon).", "r²SCAN+U single point with Berry-phase polarisation, 28 runs (16 atoms, 294 k-points, spin-polarised): 19 s to 3.2 min each on 16 vCPUs, summing to 33 min.", "HSE06 single point (16 atoms, 45 k-points, spin-polarised): 3.1 min on 16 vCPUs (Intel Xeon).", "HSE06 DFPT permittivity and Born charges with their ground state (16 atoms, 45 k-points, further k-points of its own for the field's response, spin-polarised): 12 min on 32 vCPUs (Intel Xeon).", "PBEsol+U single point, 4 runs (16 atoms, spin-polarised): from 9 s (30 k-points, light settings) to 15 s (48 k-points) on 4 vCPUs (AMD EPYC), summing to 46 s.", "PBEsol+U single point, 2 runs (16 atoms, spin-polarised): 13 s (245 k-points) and 16 s (240 k-points) on 16 vCPUs (AMD EPYC).", "PBEsol+U search for the lowest filling of the orbitals, 2 runs (16 atoms, 18 k-points, spin-polarised, light settings): 6 s to 2.3 min each on 4 vCPUs (AMD EPYC).", "PBEsol+U relaxation (16 atoms, 100 k-points, spin-polarised, 6 steps): 13 s on 16 vCPUs (AMD EPYC).", "PBEsol+U single point with band energies, 2 runs (16 atoms, 245 k-points, spin-polarised): 13 s (bands at 50 k-points) and 21 s (bands at 196 k-points) on 16 vCPUs (AMD EPYC).", "PBEsol+U DFPT Γ-point phonons, permittivity and Born charges with their ground state (16 atoms, 120 k-points, 480-point k-mesh for the field's response in a reduced basis, 2,160-point k-mesh for the sum of the electric susceptibility, spin-polarised): 35 min on 16 vCPUs (Intel Xeon).", "Together these used 37 vCPU-hours."]}}